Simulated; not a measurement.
{"formula": "Li2HgCdF6", "space_group": "Cm", "property": "effective masses", "method": {"name": "r²SCAN without spin–orbit coupling or phonons, as the bare bands' conductivity masses, averaged over each edge's carriers at 300 K", "program": "The DFT code and BoltzTraP2 26.3.1", "known_error": "We have no test on bands as narrow as its holes', whose masses depend strongly on the functional, and whose real carriers often hop as small polarons, while in our tests the electrons' masses of 12 semiconductors were 8% off HSE06's."}, "notes": ["A carrier's mass is the harmonic mean over directions.", "The distance to the next band is the least at one k-point, among the states within 0.1 eV of the edge.", "Spin–orbit coupling on its heavy atoms can change the masses markedly.", "Values are capped at 50 mₑ. A heavier mass is only rough, and the interpolation's noise can make it far too light.", "Coordinates of k are in the reciprocal axes of the conventional cell.", "The remaining notes are on the crystal's structure and ground state.", "The gap of a halide in r²SCAN is typically 25 to 35% too narrow, by our tests.", "With spin–orbit coupling a gap in r²SCAN is usually too narrow, so it needn't be nearer the real one than the gap without."], "caution": "Some of these results are doubtful; see the notes after them.", "values": {"electron_mass_mₑ": 0.51, "electron_masses_by_direction_mₑ": {"at 14° from c": 0.47, "at 14° from the normal to the bc plane": 0.5, "along b": 0.57}, "electron_density_of_states_mass_mₑ": 0.51, "effective_density_of_conduction_states_at_300_K_per_cm3": 9.1e+18, "conduction_bottom_at": "Γ", "distance_to_the_next_conduction_band_eV": 3.56, "hole_mass_mₑ": 6.6, "hole_masses_by_direction_mₑ": {"normal to the bc plane": 2.5, "along c": 28, "along b": "over 50"}, "hole_density_of_states_mass_mₑ": 16, "effective_density_of_valence_states_at_300_K_per_cm3": 1.6e+21, "valence_top_at": "Γ", "distance_to_the_next_valence_band_eV": 0.0}, "structure": {"cell": {"a": 7.535, "b": 7.729, "c": 5.338, "beta": 134.54}, "sites": [["Li", "4b", 0, 0.2467, 0], ["Hg", "2a", 0.4884, 0, 0.5052], ["Cd", "2a", 0.9802, 0, 0.4555], ["F", "2a", 0.0192, 0, 0.8936], ["F", "2a", 0.5374, 0, 0.1549], ["F", "4b", 0.2442, 0.182, 0.5097], ["F", "4b", 0.2505, 0.3124, 1.0011]], "relaxed_in": "r²SCAN", "starting_structure": "a calculated one from the Alexandria database"}, "ground_state": {"method": "r²SCAN", "program": "dft", "energy_above_hull_meV_per_atom": 35, "magnetic_order": "none"}, "notes_on_the_results": {"notes": ["Holes, whose edge lies at Γ: 2.47 mₑ normal to the bc plane, 28.4 along c and 78 along b, with a harmonic mean of 6.63. Their density-of-states mass, with all bands and valleys, is 15.8 mₑ. At the edge's own wavevector, the next band lies 0.05 eV lower. Among the states within 0.1 eV of the edge, that vertical distance falls to zero.", "With spin–orbit coupling the valence top is at a point near k = (0.17, 1, −0.13), so the holes' masses may differ from these."]}, "run_times": {"this_property": ["r²SCAN single point with band energies (10 atoms, 75 k-points, bands at 138 k-points): 28 s on 4 vCPUs (Intel Xeon).", "r²SCAN single point with band energies, 4 runs (10 atoms, 75 k-points): from 8 s to 14 s (both of those: bands at 320 k-points) on 16 vCPUs, summing to 42 s.", "BoltzTraP2, band interpolation and Boltzmann transport (10 atoms, 6 bands, 661 irreducible k-points): 10 s on 4 vCPUs (AMD EPYC).", "Together these used 14 vCPU-minutes."]}}